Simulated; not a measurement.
{"formula": "Bi2O3", "space_group": "P2_1/c", "property": "point defect", "of": {"defect": "Zr on Bi's site", "site": ["Bi", "4e", 0.073, 0.1275, 0.1643]}, "method": {"name": "HSE06 supercell at one k-point, with the atoms held where r²SCAN left them after a search in PBEsol, and corrected for its size", "program": "VASP 6.6.1, with our DFT code for the band gap and the permittivities, and pydefect 0.10.1 for the correction"}, "notes": ["Where Zr has a partly filled d or f shell, its levels are less sure, since its structures and spins come from semilocal functionals, and a hybrid too can misplace such a shell.", "Each charge's spin was chosen at a k-point that splits degenerate levels, and in PBEsol unless another came close there, so a higher one may be the true one. Only the nearest neighbours are listed, so longer bonds may be left out.", "In such a compound of Bi, HSE06's gap may be too wide as well as too narrow, and the levels' depths err with it.", "The remaining notes are on the crystal's structure and ground state.", "With spin–orbit coupling a gap in r²SCAN is usually too narrow, so it needn't be nearer the real one than the gap without."], "caution": "The crystal's structure or ground state is in some doubt; see the notes after the results.", "structure": {"cell": {"a": 9.309, "b": 7.342, "c": 10.114, "beta": 102.54}, "sites": [["Bi", "4e", 0.073, 0.1275, 0.1643], ["Bi", "4e", 0.2103, 0.5943, 0.0732], ["Bi", "4e", 0.2909, 0.1152, 0.9335], ["Bi", "4e", 0.4149, 0.5958, 0.8189], ["O", "4e", 0.0712, 0.1324, 0.825], ["O", "4e", 0.2163, 0.5614, 0.5748], ["O", "4e", 0.2217, 0.0466, 0.3434], ["O", "4e", 0.2683, 0.1966, 0.6136], ["O", "4e", 0.3068, 0.6419, 0.2838], ["O", "4e", 0.4187, 0.6481, 0.0304]], "relaxed_in": "r²SCAN", "starting_structure": "a calculated one from the Materials Project"}, "values": {"host_band_gap_eV": 3.34, "stable_charges": [1, -1], "further_charges_may_be_stable": true, "transition_levels": [{"charges": "+1/-1", "above_valence_band_eV": 2.93, "below_conduction_band_eV": 0.4}]}, "ground_state": {"method": "r²SCAN", "program": "our DFT code", "energy_above_hull_meV_per_atom": 10, "magnetic_order": "none"}, "notes_on_the_results": {"notes": ["Charges from +1 to −1 were calculated, in a supercell of 80 atoms whose images lie 11.9 Å apart. There, at one mean-value k-point, away from Γ, VASP relaxed 14 defect structures with PBEsol, and then, with r²SCAN, the best at each charge that the defect held. A relaxation stops, often at its first step in the second functional, once it is predicted to gain under 4 meV more in the first or 8 meV in the second, and that gain is counted. One that runs out of steps may have up to 50 meV left. The size correction (after Kumagai and Oba) uses a static permittivity of 22 to 86 by axis. Of three sites it is on the one that is lowest at a charge of +1, by 0.01 and 0.49 eV in PBEsol. Its other charges were started only there, and on another site its levels may differ. Of the four sites that Bi has, only three were calculated.", "VASP then ran HSE06 on four of the defect's structures and on the perfect cell, with the atoms held. Those are the states that were stable in r²SCAN or might become so, with any other spin that lay lowest in PBEsol but that neither of the two could hold, and the hybrid hasn't tested any other charge. The valence-band top is the perfect cell's highest level, moved by r²SCAN's step from its k-point to the true top, and the gap of 3.3 eV is HSE06's by our DFT code. These values leave out spin–orbit coupling, which narrows the ground state's gap by 0.24 eV.", "As the Fermi level rises through the gap, the defect's charge goes from +1 to −1. (+1/−1) lies 2.93 eV above the valence-band top and 0.40 eV below the conduction-band bottom. It takes more than one electron at once, but there the charge 0 lies 0.10 eV higher, so near that a negative U isn't shown.", "Counting from the valence-band top, the study from r²SCAN's energies, in the same gap, has (+1/0) at 2.81 eV; (0/−1) at 2.91 eV. That study's energy at a charge of 0 isn't plain r²SCAN's, whose self-interaction tends to spread a carrier. The trapped electron's energy is taken from its orbital, as calculated in the same structure without that carrier. Not all of that study's levels are settled.", "At a charge of +1, it has 6 O at 2.08 to 2.24 Å, where Bi had 5 O at 2.11 to 2.40 Å, and one O atom has moved 1.0 Å towards the defect's site. At a charge of −1, it has 6 O at 2.04 to 2.35 Å, where Bi had 5 O at 2.11 to 2.40 Å, and lies 0.3 Å off the site, and 2 O atoms have moved 0.8 to 1.0 Å off their sites.", "With self-interaction taken out, the study in r²SCAN traps an electron 0.53 eV from the conduction-band bottom, at a charge of 0. Methods can differ by half an eV or more on such a carrier, even on one structure.", "The remaining notes are on the crystal's structure and ground state.", "The crystal lies 10 meV per atom above another structure of this formula, a measured one (COD 1526458) in space group P2_1/c too but with its atoms arranged differently.", "The ground state's band edges weren't searched for again with spin–orbit coupling, so its gap with that may be too wide.", "Without spin–orbit coupling, a wide gap in r²SCAN of an oxide of Bi is typically within about 10% of the measured edge of absorption."], "on_the_method": {"known_error": "Twenty donors' levels were 0.13 eV from measured ones on average, but the eight deeper than 0.1 eV were 0.3 off and the worst 1.2."}}, "run_times": {"this_property": ["Our DFT code, r²SCAN single point, 2 runs (40 atoms): 8 s (18 k-points) and 15 s (60 k-points) on 16 vCPUs (AMD EPYC).", "Our DFT code, HSE06 single point with band energies (40 atoms, 18 k-points, bands at 3 k-points): 5.5 min on 32 vCPUs (AMD EPYC).", "Our DFT code, r²SCAN single point with band energies (40 atoms, 36 k-points, bands at 4 k-points): 13 s on 16 vCPUs (AMD EPYC).", "Our DFT code, r²SCAN DFPT Γ-point phonons, permittivity and Born charges with their ground state (40 atoms, 24 k-points, further k-points of its own for the field's response): 4.1 min on 16 vCPUs (AMD EPYC).", "Our DFT code, r²SCAN DFPT Γ-point phonons with their ground state (40 atoms, 90 k-points): 15 min on 16 vCPUs (AMD EPYC).", "pydefect, finite-size charge corrections, 23 runs: 2 to 4 s each on 4 vCPUs (AMD EPYC), summing to 60 s.", "Its runs, timed or not, include those on the perfect crystal, and the semilocal search for the defect's structures."]}}